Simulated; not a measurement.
{"formula": "BaSrZnP2", "space_group": "Cmc2_1", "property": "second-order optical susceptibility", "method": {"name": "r²SCAN perturbation theory to third order, for the electrons at low frequency with the ions held, on the structure from r²SCAN+rVV10", "program": "The DFT code, with our own scripts for the figures over directions", "known_error": "In our tests on CdTe, ZnGeP₂, GaAs and ZnO, whose gaps in r²SCAN are under 1.5 eV, the largest entries were 1.2, 1.2, 1.35 and 3.2 times those measured with infrared light (ZnO's by Zu et al., arXiv:2304.14532), and a smaller entry was far rougher."}, "notes": ["The response has local fields but no excitons, and keeps r²SCAN's own gap, which is about 0.9 eV on its k-mesh, though a mesh can miss the band edges.", "d is half of χ⁽²⁾, in Voigt's notation with x, y and z along a, b and c. Symmetry, and Kleinman's at low frequency, gives the entries that aren't listed, and all change sign in the inverted crystal.", "A powder's d is Kurtz and Perry's root mean square over orientations, which ignores phase matching. The largest d is a size, without its sign.", "A direction in square brackets is a lattice vector's."], "caution": "The crystal's structure or ground state is in some doubt; see the notes after the results.", "structure": {"cell": {"a": 4.283, "b": 16.691, "c": 7.419}, "sites": [["Ba", "4a", 0, 0.2057, 0], ["Sr", "4a", 0, 0.0317, 0.3166], ["Zn", "4a", 0, 0.4109, 0.167], ["P", "4a", 0, 0.1582, 0.594], ["P", "4a", 0, 0.4436, 0.5218]], "relaxed_in": "r²SCAN+rVV10", "starting_structure": "a calculated one, made by putting other elements into a structure from the Materials Project or the Crystallography Open Database and relaxing it with the learned potential PET-OMat"}, "values": {"powder_d_pm_per_V": 7.48, "largest_d_with_pump_and_harmonic_polarised_alike_pm_per_V": 13.1, "light_polarised_for_that_d": "along [012]", "d_pm_per_V": {"d32": -9.9, "d33": -7.02, "d31": 2.19}, "refractive_indices_for_light_polarised": {"along a": 2.96, "along b": 2.923, "along c": 2.968}, "miller_ratio_pm_per_V": 0.016}, "ground_state": {"method": "r²SCAN+rVV10", "program": "dft", "energy_above_hull_meV_per_atom": 0, "magnetic_order": "none"}, "notes_on_the_results": {"notes": ["Miller's ratio is the powder's d over the cube of the mean linear susceptibility. The run bounds its own numerical error at 0.06 pm/V in an entry of d.", "The remaining notes are on the crystal's structure and ground state.", "At its size, the gap in r²SCAN+rVV10 is typically 20 to 40% too narrow, by our tests, and can be under half the real one."]}, "run_times": {"this_property": ["r²SCAN DFPT Raman tensors and χ⁽²⁾ with their ground state (10 atoms, 108 k-points, 847-point k-mesh for the density and further k-points of its own for the field's response): 8.8 min on 16 vCPUs (AMD EPYC)."]}}